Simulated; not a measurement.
{"formula": "Co4SbAs3", "space_group": "Pm", "property": "magnetocrystalline anisotropy and orbital moments", "method": {"name": "r²SCAN with spin–orbit coupling, in the projected form, by second variation, summed by tetrahedra, without the spins' canting", "program": "dft", "known_error": "On 20 ferromagnetic metals in our tests, given their measured structures and orders, it had the measured easy direction for 16 and the anisotropy constant within a factor of two for 10, but another order can reverse its sign. r²SCAN has no unique form for spins that can tilt. On 60 random magnets with small cells, in the DFT code but with smearing, older PAW data and coarser k-meshes, the spin–orbit part in its multicollinear form, which we trust less, differed from the projected form's by a median of 21%, and had the other sign for 6."}, "notes": ["The anisotropy is for 0 K, and includes the dipolar energy. We haven't tested the orbital moments against measurements.", "The remaining notes are on the crystal's structure and ground state.", "r²SCAN puts the magnetic metals Cr, Fe and Co too low in energy beside many of their compounds, so one that has been made can seem unstable, most of all where that element is among its competing phases."], "caution": "Some of these results are doubtful; see the notes after them.", "values": {"anisotropy_constant_MJ_per_m3": 0.064, "anisotropy_energy_meV_per_magnetic_atom": 0.011, "easy_axis": "b", "hard_axis": "[1 0 0.09]", "direction_is_clear_of_the_k_point_error": false, "orbital_moments_μB": {"spins along b": {"Co1": 0.045, "Co2": 0.051, "Co3": 0.04, "Co4": 0.045}, "spins along [−0.14 0 1]": {"Co1": 0.036, "Co2": 0.042, "Co3": 0.033, "Co4": 0.034}}}, "structure": {"cell": {"a": 5.048, "b": 3.614, "c": 6.294, "beta": 90.1}, "sites": [["Co", "1a", 0, 0, 0], ["Co", "1a", 0.4935, 0, 0.012], ["Co", "1b", 0.003, 0.5, 0.4847], ["Co", "1b", 0.4872, 0.5, 0.4663], ["Sb", "1a", 0.7352, 0, 0.6607], ["As", "1a", 0.2351, 0, 0.3251], ["As", "1b", 0.2495, 0.5, 0.8253], ["As", "1b", 0.7557, 0.5, 0.1591]], "relaxed_in": "r²SCAN", "starting_structure": "a calculated one from the Open Quantum Materials Database"}, "ground_state": {"method": "r²SCAN", "program": "dft", "energy_above_hull_meV_per_atom": 80, "magnetic_order": "ferrimagnetic"}, "notes_on_the_results": {"notes": ["In the calculated order, spins are opposed in all of the Co3–Co4 pairs at 2.45 Å and in all of the Co1–Co2 pairs at 2.49 Å. An element's sites are numbered as they come in the structure. The real crystal's pattern can be another.", "Spin–orbit coupling is added to the collinear state by second variation. In r²SCAN the spin moments within atomic spheres are Co1 −0.62, Co2 0.74, Co3 0.53, Co4 −0.60 μB.", "The easiest direction comes out as b. Spins along [−0.14 0 1] cost 0.0115 meV per magnetic atom more, and along [1 0 0.09], the hardest, 0.0413. The barrier between the first two is K = 0.064 MJ/m³, to within about 0.040 from the k-points and how they are summed. K is too near its error, so which direction is easier isn't settled.", "In meV per magnetic atom, the energy along [−0.14 0 1] less that along b is made of +0.0106 from spin–orbit coupling in second variation with smearing, +0.0001 from removing the smearing and +0.0007 from the dipolar fields between the atoms (without a sample's shape). Half the change in each element's spin–orbit energy is Co −0.0472, Sb +0.0370, As +0.0199. That splits what two elements cause together equally between them, and would add up to the first part if second order were exact.", "Orbital moments are means over a site's atoms, projected on orthogonalised (Löwdin) atomic orbitals, in second variation, and positive where parallel to the atom's spin.", "The elements' parts nearly cancel, so second variation may be far off a self-consistent result.", "The dipolar part is summed over the spin density of the run without spin–orbit coupling. It leaves out each atom's field on itself, taking an atom to be all the points that lie nearest to it. With touching spheres as the atoms, it would be +0.0010 meV per magnetic atom, in place of +0.0007.", "In its projected form, r²SCAN sees the spin density only along the direction that is being tested, so a tilt of the spins away from that direction has no exchange field. Symmetry lets the spins cant when they lie along some of these directions. The projected form leaves out the energy of that canting, which can exceed the whole anisotropy, and reverse its sign.", "The finest k-mesh has 9,450 points. The directions' energies are summed on it by tetrahedra, which have no smearing but converge more slowly with the k-mesh. The density, the spin and orbital moments and the elements' shares have a Gaussian smearing of 0.1 eV. The PAW data and the cutoff, of 561 eV, are the defaults of the DFT code.", "The remaining notes are on the crystal's structure and ground state.", "DFT often gives a metal weak moments that the real one lacks, so this one's may not be real."]}, "run_times": {"this_property": ["r²SCAN single point (8 atoms, 350 k-points, spin-polarised): 60 s on 8 vCPUs (Intel Xeon).", "NumPy and SciPy, dipolar sum over the spin density: 4 s on 8 vCPUs (Intel Xeon).", "r²SCAN single point with force-theorem magnetic anisotropy, continued from the converged state, 2 runs (8 atoms, 350 k-points, spin-polarised): 9.0 min (2,800-point k-mesh for the non-self-consistent bands) and 27 min (9,450-point k-mesh for the non-self-consistent bands) on 8 vCPUs (Intel Xeon).", "Together these used 4.9 vCPU-hours."]}}